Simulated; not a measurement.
{"formula": "BaAg2SnSeS3", "space_group": "P1", "property": "point defect", "of": {"defect": "N on S's site", "site": ["S", "1a", 0.1741, 0.0612, 0.5101]}, "method": {"name": "r²SCAN+rVV10 supercell at one k-point, searched from several starting structures in PBEsol, corrected for its size, and set against HSE06's band edges", "program": "VASP 6.6.1, with our DFT code for the band edges and the permittivity, and pydefect 0.10.1 for the correction", "known_error": "Twenty-four acceptors' levels were 0.26 eV from measured ones on average, and mostly too deep; formation energies were 0.5 eV off for Schottky and Frenkel pairs, nearly all in halides, and a like calculation of neutral oxygen vacancies was 0.8 eV off."}, "notes": ["N₂ is taken as no richer than at 1000 K and 1 bar, and all else is at 0 K.", "Only the nearest neighbours are listed, so longer bonds may be left out.", "The remaining notes are on the crystal's structure and ground state.", "r²SCAN+rVV10 puts Cu's and Ag's filled d levels too high, so such a compound's gap is typically 0.6 to 1.1 eV too narrow, and can close."], "caution": "Some of these results are doubtful; see the notes after them.", "structure": {"cell": {"a": 6.4, "b": 6.44, "c": 6.487, "alpha": 115.2, "beta": 111.86, "gamma": 101.19}, "sites": [["Ag", "1a", 0, 0, 0], ["Ag", "1a", 0.3861, 0.356, 1.0005], ["Ba", "1a", 0.7019, 0.1931, 0.512], ["Sn", "1a", 0.1956, 0.6853, 0.4907], ["Se", "1a", 0.2312, 0.7214, 0.9069], ["S", "1a", 0.1741, 0.0612, 0.5101], ["S", "1a", 0.5612, 0.6531, 0.4849], ["S", "1a", 0.8306, 0.3162, 0.105]], "relaxed_in": "r²SCAN+rVV10", "starting_structure": "a calculated one from the Open Quantum Materials Database"}, "values": {"host_band_gap_eV": 1.21, "stable_charges": [0, -1], "transition_levels": [{"charges": "0/-1", "above_valence_band_eV": 0.04, "below_conduction_band_eV": 1.17, "kind": "shallow acceptor"}], "formation_energy_with_fermi_level_at_valence_band_top_eV": {"0": 3.59, "-1": 3.64}, "formation_energy_with_fermi_level_in_mid_gap_eV": 3.03, "growth_for_these_energies": {"favours_the_defect": "most", "chemical_potentials_from_elements_at_0_K_eV": {"N": -1.03, "S": -0.59}, "in_equilibrium_with": ["elemental Ag", "N₂ gas at 1000 K and 1 bar", "solid BaAg₂SnS₄ from the Materials Project", "solid BaSnS₃ from the Materials Project"]}}, "ground_state": {"method": "r²SCAN+rVV10", "program": "our DFT code", "energy_above_hull_meV_per_atom": 4, "magnetic_order": "none"}, "notes_on_the_results": {"notes": ["Charges from +1 to −1 were calculated, in a supercell of 48 atoms whose images lie 10.9 Å apart. There, at one mean-value k-point, away from Γ, VASP relaxed twelve defect structures with PBEsol, and then, with r²SCAN+rVV10, the best at each charge that the defect held. A relaxation stops, often at its first step in the second functional, once it is predicted to gain under 4 meV more in the first or 8 meV in the second, and that gain is counted. One that runs out of steps may have up to 50 meV left. The size correction (after Kumagai and Oba) uses a static permittivity of 10.1 to 14.6 by axis. Of three sites it is on the one that is lowest at a charge of −1, by 0.01 and 0.02 eV in PBEsol. Its other charges were started only there, and on another site its levels may differ.", "Aligned by the mean electrostatic potential, HSE06's valence-band top lies 0.37 eV below r²SCAN+rVV10's, and its conduction-band bottom 0.21 eV above r²SCAN+rVV10's, whose gap is 0.63 eV with the supercell's settings. These values leave out spin–orbit coupling, which hardly changes the ground state's gap. Unless it is said below, a deep level stays put while those edges move, so its depth changes by that edge's shift.", "The level (0/−1) is shallow: no deeper state of its hole was found by a search that began in PBEsol, and a hydrogen-like model with a calculated band mass of 0.44 free-electron masses binds it by roughly 0.042 eV.", "At a charge of −1, it has 1 Sn at 2.01 Å, 2 Ag at 2.21 Å and 2 Ba at 2.83 to 3.34 Å, where S had 1 Sn at 2.40 Å, 2 Ag at 2.49 to 2.88 Å and 2 Ba at 3.31 Å, and one Ag atom has moved 0.8 Å towards the defect's site.", "These energies put the crystal 4 meV per atom above its competing phases of other formulas, which is within the functional's error, so it is taken as level with them, which narrows the chemical potentials' range or fixes them.", "With the Fermi level at the valence-band top, the formation energy is 4.78 eV at a charge of +1. By these runs that charge is never stable, and in a larger cell the defect may not keep it."]}, "run_times": {"this_property": ["Our DFT code, r²SCAN single point (8 atoms, 4×4×4 k-mesh): 13 s on 4 vCPUs (AMD EPYC).", "Our DFT code, r²SCAN single point (8 atoms, 6×6×6 k-mesh): 13 s on 16 vCPUs (AMD EPYC).", "Our DFT code, r²SCAN single point with band energies (8 atoms, 5×5×5 k-mesh, bands at 373 k-points): 24 s on 16 vCPUs (AMD EPYC).", "Our DFT code, r²SCAN single point with band energies, 2 runs (8 atoms, 5×5×5 k-mesh): 21 s (bands at 15 k-points) and 25 s (bands at 30 k-points) on 4 vCPUs (AMD EPYC).", "Our DFT code, HSE06 single point with band energies (8 atoms, 100 k-points, bands at 2 k-points): 5.1 min on 16 vCPUs (AMD EPYC).", "Our DFT code, r²SCAN single point with band energies (8 atoms, 5×5×5 k-mesh, bands at 4 k-points): 26 s on 4 vCPUs (AMD EPYC).", "Our DFT code, r²SCAN DFPT Γ-point phonons, permittivity and Born charges with their ground state (8 atoms, 5×5×5 k-mesh, further k-points of its own for the field's response): 73 s on 16 vCPUs (AMD EPYC).", "pydefect, finite-size charge corrections, 12 runs: 2 to 3 s each on 4 vCPUs (AMD EPYC), summing to 28 s.", "Its runs, timed or not, include those on the perfect crystal, and any on an element, but not those behind its hull of competing phases."]}}